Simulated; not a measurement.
{"formula": "Rb4PoS", "space_group": "R-3m", "property": "refractive index and optical absorption", "method": {"name": "r²SCAN+rVV10 by independent particles, moved to HSE06's gap, without excitons, local fields, phonons or spin–orbit coupling", "program": "dft", "known_error": "In our tests on 54 crystals with direct gaps over 1.2 eV, it missed the refractive index measured below the gap by 3% on average, while Abbe numbers were about a quarter too high, and absorption near the edge was often only half the measured."}, "notes": ["If p, d or f levels of Po form a band edge, spin–orbit coupling mixes them, which can shrink the spread between polarisations.", "The onsets share the error of HSE06's gap. We have no test against measurement on compounds of Po or At, and in our tests on 56 of Tl, Pb or Bi, HSE06 without spin–orbit coupling missed the measured gap by 0.5 eV on average, and was usually too wide.", "The remaining notes are on the crystal's structure and ground state.", "Nearly all the compounds of Po from which the hull is built are copies of like elements' compounds, so a missing competing phase is likelier than usual.", "Without spin–orbit coupling, the gap in r²SCAN+rVV10 of a compound of Pb, Bi or Po can be far wider than the real one, as it is in PbTe and Bi₂Te₃.", "With spin–orbit coupling a gap in r²SCAN+rVV10 is usually too narrow, so it needn't be nearer the real one than the gap without."], "caution": "Some of these results are doubtful; see the notes after them.", "values": {"refractive_index_at_long_wavelengths": 1.9, "electronic_permittivity": 3.6, "refractive_index_at_589_nm": 2.05, "birefringence_at_long_wavelengths": 0.013, "birefringence_at_589_nm": 0.001, "abbe_number": null, "onset_of_direct_absorption_at_1_per_μm_eV": 2.34, "onset_above_band_gap_eV": 0.15, "onset_of_direct_absorption_at_10_per_μm_eV": 3.28, "direct_absorption_at_589_nm_per_μm": 0, "efficiency_of_an_ideal_solar_cell_0.5_μm_thick_by_direct_absorption_percent": 13.8}, "structure": {"cell": {"a": 5.781, "c": 28.379}, "sites": [["Rb", "6c", 0, 0, 0.1329], ["Rb", "6c", 0, 0, 0.3836], ["Po", "3a", 0, 0, 0], ["S", "3b", 0, 0, 0.5]], "relaxed_in": "r²SCAN+rVV10", "starting_structure": "a guess, made by putting other elements into another crystal's structure, with its cell estimated from like compounds, by learned potentials and a fit to DFT's volumes"}, "ground_state": {"method": "r²SCAN+rVV10", "program": "dft", "energy_above_hull_meV_per_atom": 30, "magnetic_order": "none"}, "notes_on_the_results": {"notes": ["Every transition is moved up by 0.45 eV, which makes the least direct gap 2.27 eV, as in HSE06. The band gap in HSE06 is 2.19 eV, and without phonons nothing is absorbed between the two.", "The transition across r²SCAN+rVV10's least direct gap, at Γ, is allowed: its Kane energy 2|p|²/m is 1.20 eV, as a mean over polarisations (1.8 across c and 0.00 along c). That is summed over the 2 transitions within about 0.03 eV of the lowest.", "Some polarisation reaches 1 per μm at 2.31 eV, and at 2.70 eV all of them do, a spread of 0.39 eV. By axis, it is first reached at 2.31 eV across c and 2.70 eV along c.", "Up to 9 eV, the mean ε₂, smoothed by 0.1 eV, has peaks of 4.0 at 3.8 eV, 5.3 at 5.2 eV, 5.3 at 5.7 eV and 2.4 at 7.9 eV.", "The mean index rises by 0.1519 from 656 to 486 nm, for an Abbe number of 7.0, which doesn't count, since the crystal absorbs at or near those wavelengths.", "Sunlight (AM1.5G) offers 10.8 mA/cm² above the band gap of 2.19 eV, of which a film 500 nm thick on a mirror, with no reflection at its front, absorbs 7.9 by direct transitions. With only the radiative loss of a perfect absorber with that gap, a film's efficiency would be 13.8%.", "Spin–orbit coupling, which is left out, narrows the least direct gap by 0.61 eV, and may move the onsets by as much. The absorption at 589 nm could then be much stronger. A solar cell's efficiency could be far from this one."]}, "run_times": {"this_property": ["HSE06 single point (6 atoms, 32 k-points): 17 s on 16 vCPUs (Intel Xeon).", "r²SCAN+rVV10 single point with independent-particle optics, 2 runs (6 atoms, 64 k-points): 28 s (1 k-point for the optics, 15 empty bands) and 2.4 min (46 empty bands, k·p interpolation between the k-points) on 4 vCPUs (Intel Xeon).", "Together these used 16 vCPU-minutes."]}}